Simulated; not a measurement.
{"formula": "Co4Pd3", "space_group": "I4/mmm", "property": "optical response and colour of a metal", "method": {"name": "r²SCAN", "program": "dft", "known_error": "In our tests on 21 metals, its reflectance near 633 nm missed the measured one by 4 percentage points in the median, but by 19 to 28 in copper, TiN and AuAl₂, and in an earlier test by 38 in VN."}, "notes": ["The spectrum is that of independent particles, without local fields or spin–orbit coupling. The free electrons' damping isn't calculated, but taken as 0.1 eV. The transitions between bands are smeared by 0.1 eV, and their lifetimes, which would smooth peaks and dips, are left out.", "A reflectance is a flat surface's at normal incidence, and the colour is that of its mirror reflection in daylight. They and ε are means over polarisations. The film is free-standing and has that mean ε, and the sunlight is AM1.5G. The sphere is far smaller than the wavelength, and a value for a range is a mean over photon energy.", "These are the figures of the magnetic order that is given, and can change much with that order. The plasma energy and colour can be far off if the moments are false.", "The lowest plasmon is taken as the first energy at which ε₁ rises through zero with an ε₂ under 2, or under 5 if that zero is sharp.", "The remaining notes are on the crystal's structure and ground state.", "r²SCAN puts the magnetic metals Cr, Fe and Co too low in energy beside many of their compounds, so one that has been made can seem unstable, most of all where that element is among its competing phases.", "r²SCAN can give a metal moments that are too large, or that the real one lacks, and can choose the wrong order."], "structure": {"cell": {"a": 2.642, "c": 25.436}, "sites": [["Co", "4e", 0, 0, 0.1357], ["Co", "4e", 0, 0, 0.4261], ["Pd", "2a", 0, 0, 0], ["Pd", "4e", 0, 0, 0.2918]], "relaxed_in": "r²SCAN", "starting_structure": "a calculated one from the Alexandria database"}, "values": {"unscreened_plasma_energy_of_free_electrons_eV": 6.47, "least_unscreened_plasma_energy_over_polarisations_eV": 5.58, "polarisation_of_plasmon_and_onset": "across c", "lowest_plasmon_eV": null, "interband_onset_eV": null, "reflectance_percent": {"450 nm": 63, "550 nm": 72, "633 nm": 75, "650 nm": 76}, "permittivity_at_633_nm": {"ε1": -20, "ε2": 21}, "interband_ε2": {"0.5 eV": 90, "0.75 eV": 66, "1 eV": 49, "1.25 eV": 42, "1.5 eV": 38, "2 eV": 19, "3 eV": 11, "5 eV": 4.8}, "plasmonic_quality_−ε1/ε2_at_633_nm": 0.97, "colour_CIELAB": {"L*": 88, "a*": 0, "b*": 8, "C*": 8}, "sunlight_absorbed_by_an_opaque_piece_percent": 26, "daylight_through_a_10_nm_film_percent": 22, "width_of_hyperbolic_range_eV": 0.0, "absorption_of_a_small_sphere_in_water_um2_per_um3": {"400 to 700 nm": 15, "700 to 1350 nm": 2.7}, "mean_interband_ε2_from_800_to_2500_nm": 54}, "ground_state": {"method": "r²SCAN", "program": "dft", "energy_above_hull_meV_per_atom": 46, "magnetic_order": "ferromagnetic"}, "notes_on_the_results": {"notes": ["The free electrons' plasma energy is 6.47 eV (6.9 across c and 5.6 along c). The plasmon is given for light polarised across c, where the crystal conducts best. That polarisation's ε₁ first rises through zero at 8.73 eV, but with an ε₂ of 2.1 that is too damped to count as a plasmon. With such a loss a zero counts only if its width is under a fifth of its energy, and this one's width is 3.92 eV. That polarisation has no plasmon up to 24 eV.", "For light polarised across c, the ε₂ of the transitions between bands is already over 1 at 0.3 eV, the lowest energy that is looked at, so no onset is given.", "At 633 nm, depending on the polarisation, it reflects 76% across c and 74% along c, a contrast of 2 points.", "The absorption of a small sphere of it in water has no strong, clear peak between 0.5 and 5 eV, but rises to 110 μm² per μm³ by 5 eV. The sphere's plasmon needs ε₁ near −3.5 and a small ε₂."]}, "run_times": {"this_property": ["r²SCAN single point with independent-particle optics (7 atoms, 968 k-points, 64 empty bands, spin-polarised): 17 min on 4 vCPUs (AMD EPYC)."]}}